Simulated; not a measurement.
{"formula": "ScAu2", "space_group": "I4/mmm", "property": "relaxed structure and ground state", "method": {"name": "r²SCAN+D4", "program": "dft", "in_general": "The crystal is relaxed with density functional theory in a plane-wave PAW code, using r²SCAN+D4, with spin. That is r²SCAN, a meta-GGA functional, with the D4 correction for dispersion forces. DFT starts from a learned potential's guess (PET-MAD or PET-OMat) where that lies near the starting structure, and from the starting structure too where the guess goes far. A few collinear magnetic orders are tried wherever a moment survives, and the relaxation keeps the starting symmetry unless such an order lowers it. All this is at 0 K, for perfectly ordered crystals, without zero-point energy, spin–orbit coupling or a Hubbard U. D4 adds an attraction between pairs of atoms, whose strength goes by their elements, their numbers of neighbours and their estimated charges, and a term for triples. For many elements the pairs' strength can change abruptly with the number of neighbours, which put steps of up to 40 meV per atom in the energies of their measured crystals as we scaled the cells. Such steps turned up with Be, Na, Mg, K, Ca, Cr, Mn, Fe, Co, Ni, Rb, Sr, Tc, Ru, Pd, In, Sn, Cs, Ba, Eu, Re, Os, Tl and Pb, though seldom with some of them. Smaller ones, of up to about 7 meV per atom, also turned up with some of the other elements, most often Mo and W."}, "values": {"volume_Å3_per_atom": 18.11, "density_g_per_cm3": 13.41, "formation_energy_eV_per_atom": -0.88, "band_gap_eV": 0.0, "magnetic_order": "none"}, "structure": {"cell": {"a": 3.528, "c": 8.734}, "sites": [["Sc", "2a", 0, 0, 0], ["Au", "4e", 0, 0, 0.3367]], "relaxed_in": "r²SCAN+D4", "starting_structure": "a calculated one from the Materials Project", "before_relaxation": {"space_group": "I4/mmm", "cell": {"a": 3.544, "c": 8.777}, "sites": [["Sc", "2a", 0, 0, 0], ["Au", "4e", 0, 0, 0.3369]]}}, "notes_on_the_results": {"notes": ["Relaxed ScAu₂: space group I4/mmm, 3 atoms in the primitive cell, 18.11 Å³ per atom, 13.41 g/cm³", "Neighbours: Sc has 10 Au (8 at 2.87 and 2 at 2.94 Å) and 4 Sc at 3.53 Å. Au has 5 Au (1 at 2.85 and 4 at 2.92 Å) and 5 Sc (4 at 2.87 and 1 at 2.94 Å).", "Formation energy: −0.880 eV per atom, from hcp Sc (space group P6_3/mmc, ferromagnetic in r²SCAN+D4, unlike the real metal; the moments lower it by about 40 meV per atom) and fcc Au (space group Fm-3m).", "Magnetism: no moments. No lower state came from starting with parallel spins.", "Band gap (r²SCAN+D4): none, so it is a metal. The density of states at the Fermi level, averaged over about 0.1 eV, is 0.34 per eV per atom."]}, "run_times": {"this_calculation": ["r²SCAN+D4 single point, 4 runs (3 atoms): from 3 s (200 k-points, spin-polarised) to 6 s (576 k-points, spin-polarised, light settings) on 4 vCPUs (AMD EPYC), summing to 16 s.", "r²SCAN+D4 relaxation (3 atoms, 864 k-points, 6 steps): 6 s on 4 vCPUs (AMD EPYC).", "r²SCAN+D4 relaxation (3 atoms, 4,000 k-points, 5 steps): 8 s on 16 vCPUs (Intel Xeon).", "r²SCAN+D4 single point with band energies (3 atoms, 864 k-points, bands at 348 k-points): 10 s on 4 vCPUs (AMD EPYC).", "Together these used 4.3 vCPU-minutes."]}}